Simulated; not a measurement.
{"subject": "Segregation of N to the coincidence interface of Mo(001) with TiN(001)", "series": ["Guests at the coincidence interface of Mo(001) with TiN(001), in which the guest changes", "N at the interfaces of Mo (bcc), in which the other material or the faces that meet changes"], "method": "Plane-wave PAW r²SCAN, at a cutoff of 510 eV, with no spin–orbit coupling, zero-point energy or entropy. The periodic cell has 146 sites and one guest for every 0.79 nm² of the interface, 8.9 Å from its images. Its size is fixed, and its second interface, whose atoms are held, is 15.0 Å away across the Mo. The learned potential PET-MAD proposed forms at the interface from 74 starts. r²SCAN relaxed 11 of those forms, mostly the likeliest to be lowest. The perfect crystal, in a cell of 128 sites, was searched likewise. The starts had the guest both on sites and in holes, and an atom that it replaces goes to the perfect crystal. One of the forms at the interface came instead from our search for this guest's hops. The interface has more symmetry than the whole cell, so some of the forms that were relaxed may be near copies. Only the lowest of any that match is listed. A guest beside a vacancy wasn't tried, and a large one may lie lower there. Nor was it tried on the sites of the TiN or inside that, where it may lie lower. Relaxations ran to 0.015 eV/Å, looser than the program's default, on 5 k-points with a Gaussian smearing of 0.25 eV. Each energy is a single point on 33 k-points, at a smearing of 0.15 eV, with a search for lower electronic states, extrapolated to no smearing. In those the program solves a few k-points and interpolates to the rest, which isn't its default, and the search's trials take a coarser mesh. The other cells' meshes are about as dense. The other methods are such single points on r²SCAN's lowest structures, scaled to their own volume of Mo: PBEsol (480 eV, lengths × 0.9932) and RPBE (480 eV, lengths × 1.008). Neighbours are an element's atoms up to 1.25 times as far as its nearest. A segregation energy is a form's energy less that of the guest's lowest form in the perfect crystal, so a negative one means that the interface binds it. Whether the guest would dissolve or precipitate isn't tested.", "known_errors": "In our tests on 6 cases at interfaces, twice the area moved the lowest segregation energy by 0.04 eV on average (8% of the mean size, and at most 0.11 eV), and the change in the work of separation by 0.07 eV on average (8% of the mean size, and at most 0.18 eV). Harder searches on other potentials found a form over 0.05 eV lower, in the bulk or at the interface, in none of 20 random cases, and on the faces in 4 of 20. None of those tests had a compound wire or SiO2. ", "lab_check": "Too few measurements could be compared to pass or fail our segregation energies at interfaces. Against the only one, a loosely measured enthalpy at Al's interface with Al₂O₃, r²SCAN bound the guest too weakly, by 57% of the measured size.", "clean_interface": {"method": "r²SCAN", "surface_cells_of_wire_and_partner": [8, 9], "angle_between_their_shortest_lattice_vectors_deg": 45.0, "wire_strain_percent": 0, "partner_principal_strains_percent": [-0.7, -0.7], "wire_thickness_A": 15.0, "partner_thickness_A": 8.7, "wire_atoms_in_a_full_layer": 8, "wire_atoms_added_at_the_interface": 2, "wires_outer_layers": [{"atoms": 10, "spacing_from_the_partners_first_layer_A": 2.23}], "pairs_across_the_interface": {"Mo-N": {"shortest_A": 2.03, "within_2.7_A": {"pairs_per_nm2": 11.3, "mean_A": 2.19}}, "Mo-Ti": {"shortest_A": 2.56, "within_3.77_A": {"pairs_per_nm2": 46.6, "mean_A": 3.04}}}, "work_of_separation_J_m2": 2.38, "parted_face": "The faces keep the interface's own arrangement or number of atoms, so they aren't both perfect.", "work_of_adhesion_against_a_perfect_face_J_m2": 2.26, "work_of_parting_one_layer_within_the_wire_J_m2": 4.89, "found_by": "learned potentials' searches over translations and the number of the wire's atoms, with the lowest forms relaxed in r²SCAN. The orientation and termination were chosen, and the interface was kept sharp."}, "in_the_perfect_crystal": [{"form": "interstitial", "r²SCAN": {"nearest_site_of_the_clean_cell_A": 1.58, "guest_to_neighbours_A": {"Mo": [1.93, 1.93, 2.19, 2.19, 2.19, 2.19]}, "guest_Voronoi_volume_A3": 9.2, "largest_move_of_the_host_A": 0.35, "guest_Bader_charge_e": -1.54}}, {"form": "in place of Mo", "r²SCAN": {"site_without_the_guest": {"neighbours": "14 Mo at a mean 2.91 Å", "Voronoi_volume_A3": 15.6}, "guest_off_that_site_A": 1.37, "guest_to_neighbours_A": {"Mo": [2.03, 2.12, 2.12, 2.12, 2.12]}, "guest_Voronoi_volume_A3": 12.8, "largest_move_of_the_host_A": 0.25, "guest_Bader_charge_e": -1.41, "above_the_lowest_eV": 1.05}}], "at_the_interface": [{"form": "off its site, 1.0 Å from the plane, with one Mo site (the tightest) left empty 2.3 Å away", "r²SCAN": {"site_without_the_guest": {"neighbours": "1 N at a mean 2.03 Å and 4 Mo at a mean 2.58 Å", "Voronoi_volume_A3": 15.1}, "guest_off_that_site_A": 2.33, "guest_to_neighbours_A": {"Ti": [2.09], "Mo": [2.11, 2.13, 2.15, 2.15, 2.22], "N": [2.85, 2.85, 3.25, 3.25]}, "guest_Voronoi_volume_A3": 9.9, "largest_move_of_the_host_A": 1.45, "guest_Bader_charge_e": -1.59, "segregation_energy_eV": -1.99}}, {"form": "interstitial, 1.0 Å from the plane", "r²SCAN": {"nearest_site_of_the_clean_cell_A": 2.04, "guest_to_neighbours_A": {"Mo": [2.09, 2.11, 2.11, 2.17, 2.17], "Ti": [2.09]}, "guest_Voronoi_volume_A3": 9.8, "largest_move_of_the_host_A": 0.25, "guest_Bader_charge_e": -1.54, "segregation_energy_eV": -1.9}}, {"form": "interstitial, 1.4 Å from the plane", "r²SCAN": {"nearest_site_of_the_clean_cell_A": 1.73, "guest_to_neighbours_A": {"Mo": [2.0, 2.07, 2.24, 2.24, 2.36, 2.36], "Ti": [2.45]}, "guest_Voronoi_volume_A3": 10.3, "largest_move_of_the_host_A": 0.3, "guest_Bader_charge_e": -1.5, "segregation_energy_eV": -1.88}}], "lowest_form": {"segregation_energy_eV": {"r²SCAN": -1.99, "RPBE": -1.8}, "agreement": "The methods agree on the sign. In r²SCAN and RPBE the interface binds the guest. They span 0.19 eV, or 10% of the largest."}, "cohesion": {"method": "The cell is parted between its two materials by 13 Å of vacuum, with a dipole correction, and relaxed. The change in the work of separation is the guest's energy on the faces less that in its lowest form at the interface (Rice and Wang's measure), so a positive one strengthens it and a negative one embrittles it. This is ideal brittle parting, with no plasticity, and it matters only as far as the guest gathers there. r²SCAN relaxed 4 of the potential's forms on the faces. Some places that would also draw an added Mo atom out of the perfect crystal aren't counted for an added guest. The two materials stay joined at the cell's second interface.", "lab_check": "This sort missed its lab check, of the sign of a guest's effect on adhesion. With the guest in the lowest form that counted on either face, r²SCAN (in some cases r²SCAN+rVV10) had the right sign in 12 of 13 cases where it lowers a measured adhesion, and in 6 of 11 where it raises one (3 of 11 before we found values on oxides' faces unsound, and stopped counting them). With the guest kept on the wire's face those were 9 of 13 and 9 of 11. Most of the measurements are loose, and a bare face can be far more reactive than a real one.", "doubts": ["Some of these results are doubtful; see the notes after them."], "with_the_guest_on_the_face_of_the_wire": {"form": "0.9 Å beneath the outermost plane of the face of Mo, though open to the vacuum, with one Mo site left empty 3.3 Å away", "r²SCAN": {"site_without_the_guest": {"neighbours": "5 Mo at a mean 2.62 Å"}, "guest_off_that_site_A": 3.26, "guest_to_neighbours_A": {"Mo": [2.14, 2.17, 2.17, 2.17, 2.18]}, "largest_move_of_the_host_A": 0.24, "guest_Bader_charge_e": -1.44, "change_in_work_function_eV": 0.08, "segregation_energy_eV": -3.19}, "change_in_work_of_separation_eV_per_guest": {"r²SCAN": -1.21, "RPBE": -1.23}, "at_this_coverage": {"r²SCAN": {"J_m2": -0.24, "percent_of_the_clean_work": -10.3}}, "agreement": "The methods agree on the sign. In r²SCAN and RPBE it lowers the work of separation of the interface. They span 0.02 eV, or 2% of the largest."}, "with_the_guest_on_the_face_of_the_other_material": {"form": "1.1 Å beyond the outermost plane of the face of TiN, with one Mo site left empty on the other face", "r²SCAN": {"site_without_the_guest": {"neighbours": "5 Mo at a mean 2.62 Å"}, "guest_to_neighbours_A": {"N": [1.4]}, "largest_move_of_the_host_A": 0.19, "guest_Bader_charge_e": -0.8, "change_in_work_function_eV": 0.52, "segregation_energy_eV": 0.28}, "change_in_work_of_separation_eV_per_guest": {"r²SCAN": 2.27, "RPBE": 1.99}, "at_this_coverage": {"r²SCAN": {"J_m2": 0.46, "percent_of_the_clean_work": 19.2}}, "agreement": "The methods agree on the sign. In r²SCAN and RPBE it raises the work of this parting, which isn't the easiest. They span 0.28 eV, or 12% of the largest."}, "notes_on_the_results": {"doubts": ["The site that is left empty held a loosely bound atom. The value with the guest on the TiN includes that gain, while those of guests that leave no site empty don't."]}}, "structure": {"about": "The lowest form at the interface, relaxed in r²SCAN, in Å, from the guest outwards. The interface is normal to z.", "cell": [[6.301, 6.301, 0.0], [-6.301, 6.301, 0.0], [-0.391, -0.391, 23.641]], "atoms": "N 0.00 0.00 0.00; Ti 0.24 0.25 2.06; Mo 1.46 1.47 -0.42; Mo -0.08 -0.07 -2.13; Mo 1.36 -1.61 -0.40; Mo -1.62 1.36 -0.39; Mo -1.52 -1.52 -0.56; N 0.28 -1.82 2.17; N -1.83 0.29 2.16; N 2.36 0.26 2.21; N 0.25 2.37 2.22; Ti -1.88 -1.87 2.11; Mo 3.03 -0.09 -1.85; Mo -0.09 3.04 -1.85; Ti 2.40 -1.78 2.19; Ti -1.79 2.41 2.19; Mo -0.07 -3.33 -1.79; Mo -3.34 -0.07 -1.79; Ti 2.34 2.36 2.12; Mo 1.47 1.47 -3.52; Mo 1.45 -1.70 -3.51; Mo -1.71 1.46 -3.51; Mo -1.71 -1.70 -3.51; N 0.27 0.28 4.27; Ti 0.23 -3.82 2.18; Ti -3.83 0.24 2.18; Mo 2.27 -4.02 0.23; Ti 0.27 -1.79 4.30; Ti -1.81 0.28 4.29; Mo 3.06 3.07 -1.96; Mo 4.45 1.84 -0.14; Mo 1.82 4.45 -0.14; N -1.86 -3.96 2.05; N -3.97 -1.85 2.05; Ti 2.35 0.30 4.28; Mo 3.12 -3.18 -2.03; Ti 0.29 2.36 4.28; Mo -1.70 4.60 -0.21; Ti 4.42 0.25 2.20; Ti 0.24 4.43 2.20; N -1.83 -1.82 4.25; N 2.38 -3.91 2.23; Mo -0.15 -0.14 -5.13; N 2.38 -1.81 4.30; N -1.82 2.39 4.30; N 4.47 -1.82 2.08; N 2.37 2.38 4.24; N 0.27 -3.91 4.27; N -3.92 0.28 4.27; Mo 3.01 -0.14 -5.06; Mo -0.15 3.02 -5.06; Mo 0.41 -5.88 0.25; Mo 4.58 1.46 -3.46; Mo 1.46 4.58 -3.47; Mo 4.59 -1.70 -3.51; Mo -0.14 -3.30 -5.05; Mo -3.30 -0.13 -5.04; Ti -1.83 -3.92 4.24; Ti -3.93 -1.81 4.24; Mo 1.44 -4.85 -3.43; N 4.47 0.29 4.28; N 0.28 4.48 4.28; Ti 2.37 -3.92 4.26; Mo 6.04 -0.25 -2.02; N 0.27 -6.03 2.24; Ti 0.31 0.32 6.43; Ti 4.48 -1.81 4.31; Mo 3.01 3.02 -5.10; N 0.29 -1.80 6.41; N -1.81 0.30 6.41; Mo 2.99 -3.30 -5.08; N 2.39 0.29 6.44; N 0.28 2.40 6.44; Ti -1.82 -1.81 6.39; Mo 1.42 1.43 -6.65; Mo 1.41 -1.74 -6.64; Mo -1.74 1.42 -6.64; Mo -1.74 -1.73 -6.64; Ti 2.39 -1.82 6.47; Ti -1.83 2.40 6.46; Ti 2.38 2.39 6.41; Ti 0.28 -6.01 4.25; Ti 0.32 -3.90 6.43; Ti -3.91 0.33 6.43; N -1.81 -3.90 6.39; N -3.91 -1.79 6.39; Ti 4.47 0.32 6.40; Ti 0.31 4.48 6.40; N 2.39 -3.90 6.44; Mo 6.16 -0.13 -5.08; N 4.49 -1.80 6.40; Mo 4.57 1.43 -6.64; Mo 1.42 4.57 -6.64; Mo 4.57 -1.73 -6.64; Mo -0.18 -0.17 -8.25; Mo 1.41 -4.89 -6.62; N 0.33 0.34 8.56; Ti 0.24 -1.74 8.47; Ti -1.75 0.25 8.47; Mo 2.97 -0.16 -8.23; Mo -0.17 2.98 -8.23; N 0.29 -6.00 6.40; Mo -0.19 -3.32 -8.23; Mo -3.33 -0.18 -8.23; Ti 2.41 0.26 8.57; Ti 0.25 2.42 8.57; N -1.82 -1.80 8.58; N 2.41 2.42 8.37; N 2.39 -1.82 8.69; N -1.83 2.40 8.69; Mo 2.97 2.98 -8.27; Mo 2.97 -3.32 -8.20; N 0.32 -3.91 8.58; N -3.93 0.33 8.58; Ti -1.78 -3.88 8.49; Ti -3.89 -1.77 8.49; N 4.49 0.35 8.57; N 0.34 4.50 8.57; Ti 2.41 -3.88 8.58; Ti 4.57 -1.72 8.45; Mo 1.39 1.40 -9.80; Mo 1.37 -1.75 -9.78; Mo -1.76 1.38 -9.78; Mo -1.78 -1.77 -9.80; Mo 6.12 -0.17 -8.25; Ti 0.26 -6.03 8.48; Mo 0.85 0.86 10.72; Mo 4.53 1.40 -9.80; Mo 1.39 4.54 -9.80; Mo 4.54 -1.75 -9.78; Mo 1.37 -4.92 -9.79; Mo 1.19 -2.29 10.78; Mo -2.30 1.20 10.78; Mo -2.14 -2.12 10.73; Mo -0.22 -0.21 -11.42; Mo 4.15 0.86 10.72; Mo 0.85 4.16 10.72; Mo 3.92 -2.37 10.81; Mo 2.94 -0.18 -11.38; Mo -0.19 2.95 -11.38; Mo -0.23 -3.35 -11.42; Mo -3.36 -0.22 -11.42; Mo 1.12 -5.17 10.73; Mo 2.93 -3.36 -11.24; Mo 2.94 2.95 -11.47; Mo 6.10 -0.20 -11.42"}, "notes_on_the_results": {"doubts": ["In PBEsol, at the interface, there's no value. Another form or spin state lies over 0.05 eV below r²SCAN's lowest there, in that method."]}, "run_times": ["relaxations with the learned potential PET-MAD, which propose the guest's sites, 4 runs (128 to 146 atoms): 62 to 249 s each on 16 vCPUs (AMD EPYC, Intel Xeon).", "r²SCAN relaxation, 17 runs (128 to 147 atoms): 151 to 1,258 s each on 8 vCPUs (AMD EPYC).", "r²SCAN single point, with a search for lower electronic states, in the DFT code, 9 runs (128 to 147 atoms): 35 to 78 s each on one H200.", "PBEsol stresses of the perfect crystal, for its lattice, in the DFT code (1 atoms): 5 s on 16 vCPUs (AMD EPYC).", "PBEsol single point, with a search for lower electronic states, in the DFT code, 2 runs (128 to 129 atoms): 269 to 284 s each on 16 vCPUs (AMD EPYC).", "RPBE stresses of the perfect crystal, for its lattice, in the DFT code (1 atoms): 4 s on 16 vCPUs (AMD EPYC).", "RPBE single point, with a search for lower electronic states, in the DFT code, 2 runs (128 to 129 atoms): 164 to 181 s each on 16 vCPUs (AMD EPYC).", "r²SCAN single point, with a search for lower electronic states, in the DFT code, 4 runs (146 to 147 atoms): 47 to 92 s each on one H100.", "PBEsol single point, with a search for lower electronic states, in the DFT code, 5 runs (146 atoms): 25 to 43 s each on one H100.", "RPBE single point, with a search for lower electronic states, in the DFT code, 3 runs (146 atoms): 34 to 48 s each on one H100.", "RPBE single point, with a search for lower electronic states, in the DFT code, 2 runs (146 atoms): 24 to 34 s each on one H200.", "r²SCAN relaxation, 3 runs (146 to 147 atoms): 18 to 21 s each on one H200.", "r²SCAN relaxation, 3 runs (146 atoms): 20 to 35 s each on one H100."]}